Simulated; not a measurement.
{"formula": "Nb3SeI4Cl3", "space_group": "P3m1", "property": "spin–orbit splittings at the band edges", "method": {"name": "r²SCAN with spin–orbit coupling", "program": "dft", "known_error": "In our tests on 11 semiconductors with no atom heavier than tellurium, r²SCAN's split-off energies were typically 5% under the measured ones (in Carrier and Wei, arXiv:cond-mat/0403409), while its gaps are usually too narrow, and its spin splittings have had only one test against measurement (Sakano et al., arXiv:1205.3005)."}, "notes": ["The bands, and so the gap, were made self-consistent with spin–orbit coupling, with no atom moved."], "caution": "The crystal's structure or ground state is in some doubt; see the notes after the results.", "structure": {"cell": {"a": 7.409, "c": 6.517}, "sites": [["Nb", "3d", 0.1297, 0.8703, 0], ["Se", "1a", 0, 0, 0.2913], ["I", "1b", "1/3", "2/3", 0.763], ["I", "3d", 0.5032, 0.4968, 0.2393], ["Cl", "3d", 0.8421, 0.1579, 0.7618]], "relaxed_in": "r²SCAN+rVV10", "starting_structure": "a calculated one from the Open Quantum Materials Database"}, "values": {"r²SCAN_gap_without_the_coupling_eV": 0.96, "r²SCAN_gap_with_the_coupling_eV": 0.93, "valence_top_at": "Γ", "conduction_bottom_at": "M", "valence_spin_splitting_meV": 0, "valence_spin_splitting_coefficient_α_eV_Å": "under 0.05", "conduction_spin_splitting_meV": 0, "conduction_spin_splitting_coefficient_α_eV_Å": 0.05}, "ground_state": {"method": "r²SCAN+rVV10", "program": "dft", "energy_above_hull_meV_per_atom": 0, "magnetic_order": "none"}, "notes_on_the_results": {"notes": ["Without the coupling, neither edge is a threefold level that lies clear of the other bands, so no split-off energy is given.", "Spins at the valence edge: the band's two branches lie within 1 meV of each other. Near Γ they have no splitting that is linear in k, or one with a coefficient under 0.05 eV Å. The fit gives about 0.013, which is too small to be resolved here.", "Spins at the conduction edge: the band's two branches lie within 1 meV of each other. Near M they part by 2αk, with a linear coefficient α of 0.05 eV Å across [2 1 −1] and next to nothing along it. The spins mix Rashba's pattern with Dresselhaus's. Their component along any one axis makes up at most 57% of their squared length, with each direction of k weighted by its splitting squared. The points that are equivalent to it, or nearly, have other axes, and over them all the share is 49%. Rashba's pattern makes up 79% of the spins' squared length, with the same weights.", "The remaining notes are on the crystal's structure and ground state.", "At its size, the gap in r²SCAN+rVV10 is typically 20 to 40% too narrow, by our tests, and can be under half the real one."]}, "run_times": {"this_property": ["r²SCAN single point, 2 runs (11 atoms): 18 s (36 k-points) and 19 s (150 k-points) on 4 vCPUs (Intel Xeon).", "r²SCAN single point with band energies, 2 runs (11 atoms, 5×5×5 k-mesh): 8 s (bands at 50 k-points) and 21 s (bands at 76 k-points) on 16 vCPUs.", "r²SCAN+SOC single point with band energies (11 atoms, 4×4×4 k-mesh, with a search for the band edges over many further k-points): 52 s on 16 vCPUs (Intel Xeon).", "Together these used 24 vCPU-minutes."]}}